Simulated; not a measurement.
{"formula": "Sc4N2Te3", "space_group": "Pnma", "property": "electric field gradients and quadrupole couplings", "method": {"name": "r²SCAN", "program": "dft", "known_error": "In our tests on 74 crystals, 83 quadrupole couplings of various elements lay typically 10% from the measured ones, and within 25% four times in five, though small ones can be far off."}, "notes": ["The gradients are for atoms at rest. Vzz is the tensor's principal value of largest size. A coupling is the size of eQVzz/h, for the isotope's tabulated quadrupole moment Q (Stone, IAEA, INDC(NDS)-0833, 2021). A site's number counts its element's sites in the structure's order.", "Spin–orbit coupling is left out, which can move the gradients at and beside Te. In our tests it moved some heavy elements' by next to nothing, and Bi's in Bi₂Se₃ by over half.", "The remaining notes are on the crystal's structure and ground state.", "The gap in r²SCAN is typically 20 to 30% too narrow, by our tests."], "caution": "Some of these results are doubtful; see the notes after them.", "values": {"sites": {"Sc1": {"Vzz_1e21_V_per_m2": 6.09, "asymmetry": 0.08, "Vzz_axis": "at 88° to its shortest bond (to N)", "isotope": "45Sc", "quadrupole_coupling_size_MHz": 32.4, "highest_NQR_line_MHz": 6.94}, "Sc2": {"Vzz_1e21_V_per_m2": 5.21, "asymmetry": 0.92, "Vzz_axis": "at 87° to its shortest bond (to N)", "isotope": "45Sc", "quadrupole_coupling_size_MHz": 27.7, "highest_NQR_line_MHz": 5.4}, "Sc3": {"Vzz_1e21_V_per_m2": 5.48, "asymmetry": 0.49, "Vzz_axis": "at 87° to its shortest bond (to N)", "isotope": "45Sc", "quadrupole_coupling_size_MHz": 29.1, "highest_NQR_line_MHz": 6.09}, "N": {"Vzz_1e21_V_per_m2": -1.43, "asymmetry": 0.22, "isotope": "14N", "quadrupole_coupling_size_MHz": 0.705, "highest_NQR_line_MHz": 0.568}, "Te1": {"Vzz_1e21_V_per_m2": -6.38, "asymmetry": 0.9}, "Te2": {"Vzz_1e21_V_per_m2": -6.45, "asymmetry": 0.92}}}, "structure": {"cell": {"a": 6.838, "b": 11.243, "c": 10.615}, "sites": [["Sc", "4c", 0.0783, 0.25, 0.1258], ["Sc", "4c", 0.3219, 0.25, 0.606], ["Sc", "8d", 0.1904, 0.0195, 0.9305], ["N", "8d", 0.0425, 0.6247, 0.0015], ["Te", "4c", 0.3924, 0.25, 0.8697], ["Te", "8d", 0.0888, 0.5705, 0.6745]], "relaxed_in": "r²SCAN", "starting_structure": "a calculated one from the Materials Project"}, "ground_state": {"method": "r²SCAN", "program": "dft", "energy_above_hull_meV_per_atom": 113, "magnetic_order": "none"}, "notes_on_the_results": {"notes": ["Where the asymmetry is near 1, Vzz's sign and axis say little."]}, "run_times": {"this_property": ["r²SCAN single point with electric field gradients (36 atoms, 54 k-points): 27 s on 16 vCPUs (Intel Xeon)."]}}